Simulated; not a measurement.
{"series": "Guests put into the same voids of amorphous Ti₄₂C₁₇N₄₁, in which only the guest changes", "guest": "Ru", "host": "amorphous Ti₄₂C₁₇N₄₁", "what": "One extra Ru atom, put in turn into each cell's roomiest void and the roomiest that lies 4.5 Å or more from that, and the lowest way that was found out of the place in which it comes to rest. That can be the site of a host atom, which it has pushed away. These are single hops, often uphill or with neighbours moving too, and not a path across the film.", "method": "Plane-wave PAW DFT in our DFT code, in neutral cells at the host's own lattice, with a Gaussian smearing of 0.1 eV and no vibrational terms. r²SCAN relaxed the atoms to about 0.025 eV/Å, and ran climbing-image elastic bands to 0.06, at the one k-point (¼, ¼, ¼) and without the program's default test that a top has only one unstable direction. Its energies are single points with a search for lower electronic states, on a shifted 2×2×2 mesh, with a smooth cutoff centred on 510 eV, and are extrapolated to no smearing. PBEsol and RPBE have the same structures, scaled to the host's volume in that functional, with no relaxation or search of their own, so a very low barrier can come out negative. They start from r²SCAN's state, or for a foreign guest from V to Ni afresh, with a moment on it.", "search": "The learned potential PET-MAD-S 1.6 let the guest fall, up to six times, to any lower state that it found within 2 Å or behind a barrier under 0.3 eV. It then pulled it in up to 16 directions until it rested in a well 2 Å or more away, and relaxed up to six of those paths. r²SCAN ran up to four of the lowest. From r²SCAN's start, the learned potential PET-MAD then made bands to up to 32 points around the guest, and r²SCAN ran up to three of the lowest. Where r²SCAN met a lower start, both searches proposed again from there, for up to six rounds in all. r²SCAN's lowest band from the last start that moves the guest 1.8 Å or more is given, with any that ends in a well preferred. In 2 of the voids a like guest's result pointed to a much lower path or site, so its path, or its whole structure with this guest in its place, was tried too, with more rounds from any lower start. ", "definitions": "The solution energy is the cell's with the guest, less the host's and that of an atom of the guest's element. Where the host relaxed to a lower state once the guest was taken out, that state is the reference (host_settled_by_eV). The barrier is the path's top over its start, and the top over the element is the sum of those two. Any settling of the glass along the path counts in its top and end. An element's reference is its crystal, relaxed in each functional: hexagonal close-packed Ru. A rate is (kT/h) exp(−barrier/kT), with that prefactor assumed, for a guest that is already at the start. It ignores the hop back, and so is no rate of diffusion. Neighbours lie within 0.45 Å of the sum of the two covalent radii. Charges and volumes are Bader's, and are null where the program warned of unstable basins at or beside the guest, and for Be, whose charges proved erratic. Moments are Hirshfeld's, and in a host that is otherwise no magnet a small one on the cell alone may be an artefact. atoms_near lists those within 3.6 Å of the guest, by their x, y and z from it in Å. band is at the one k-point, and gives each image's distance of the guest from its start in Å, and its energy in eV. Of the other bands, an unfinished one was usually stopped as too high, so its top is no saddle, and one to no well ends under 0.05 eV below its top. band's_warnings are the program's own codes. estimated_change_at_a_relaxed_volume_eV comes from the pressures and the bulk modulus, and isn't included in any value.", "lab_check": "This missed its check. It rests on three loose measurements of Cu's activation energy, with a mark of 25% on average. The last probably includes the energy of solution, and our mean top over the element is 58% under it. We found no value that we could use for amorphous Ta–N, Ta–Si–N, Ti–Si–N, W–N or a carbide. In 32 scored cases in metallic glasses the same barrier was on average 53% off, and too low in all. So these single hops' barriers and rates shouldn't be taken for those of long-range diffusion. No solution energy was checked.", "known_errors": "Sites differ, so in nitrides and carbides a case's mean solution energy has a standard error of about 0.24 eV (34% of its typical size), and its mean barrier one of 0.23 eV (18%). In other hosts those are 0.16 eV (26%) and 0.18 eV (16%). A missed path leaves a barrier too high, and a missed site leaves a solution energy too high and usually its barrier too low. A settling of the glass that no run exposed counts as binding, and leaves a solution energy too low. The later rounds of the search lowered the first round's top by over 0.1 eV in 161 of 791 voids. In 5% of hops the motion across the top is chiefly the host's, so the barrier of the guest's own step may differ. In 15 cases, a search twice as hard from another seed moved 90 solution energies by a mean of 0.24 eV (31% of their mean size): 22 down and 14 up by over 0.1 eV, and at worst by 2.0. It moved 88 barriers by a mean of 0.29 eV (22% of their mean size): 22 down and 24 up by over 0.1 eV, and at worst by 2.5. It moved those 15 cases' mean barriers by a mean of 0.16 eV (12% of their mean size). Going from the one k-point to the mesh moved 1309 barriers of voids and vacancies by a mean of 0.05 eV (5% of their mean size), and a 3×3×3 mesh then moved 16 voids' barriers by a mean of 0.02 eV (1% of their mean size). VASP's r²SCAN, on the same structures, differed from 23 barriers by a mean of 0.005 eV (0.5% of their mean size). The test of a top's order left 13 voids' barriers unchanged, 12 of them in metallic glasses. Three more, in trial cells of nitrides, gave no comparison, as the repeat found a lower start. No larger cell was tried.", "the_host": {"cells": "3 periodic cells with no surface, chosen from four or five for a low energy and no strong Bragg peak, though so small a cell can be partly ordered or demixed. Learned potentials quenched them from the melt (NEP89, under 1 GPa, at about 100 K/ps; PET-MAD-S 1.6 at about 800 K/ps), with springs to keep hot anions from pairing. The learned PET-MAD-S 1.6 annealed each briefly and kept whichever of 380 or more local disturbances, swaps of unlike atoms among them, lowered it, and r²SCAN relaxed it to about zero stress. Such a glass can still settle further, and a deposited film can be more porous, less pure or crystalline.", "atoms_in_a_cell": {"C": 20, "N": 50, "Ti": 50}, "in_r²SCAN_without_spin": {"density_g_cm3": 4.28, "one_cell's_rough_bulk_modulus_GPa": 150, "states_at_the_Fermi_level_per_eV_and_atom": 0.25, "mean_Bader_charges_e": {"C": -0.75, "N": -1.59, "Ti": 1.89}}}, "over_the_voids": {"solution_energy_eV": {"count": 6, "mean": {"r²SCAN": 0.72, "PBEsol": 0.47, "RPBE": 0.9}, "r²SCAN's_range": [0.29, 1.14], "r²SCAN's_standard_error": 0.13, "methods'_agreement_beyond_0.05_eV": {"on_each_member's_sign": {"agree": 5, "disagree": 1}, "on_each_pair's_order": {"agree": 12, "disagree": 1, "too_close_to_tell": 2}}}, "barrier_eV": {"count": 6, "mean": {"r²SCAN": 1.28, "PBEsol": 1.22, "RPBE": 1.24}, "r²SCAN's_range": [0.8, 1.54], "r²SCAN's_standard_error": 0.11, "methods'_agreement_beyond_0.05_eV": {"on_each_member's_sign": {"agree": 6, "disagree": 0}, "on_each_pair's_order": {"agree": 10, "disagree": 3, "too_close_to_tell": 2}}}, "top_over_the_element_eV": {"count": 6, "mean": {"PBEsol": 1.69, "RPBE": 2.14}, "r²SCAN's_range": [1.65, 2.56], "r²SCAN's_standard_error": 0.13, "methods'_agreement_beyond_0.05_eV": {"on_each_member's_sign": {"agree": 6, "disagree": 0}, "on_each_pair's_order": {"agree": 12, "disagree": 1, "too_close_to_tell": 2}}}}, "voids": [{"cell": 1, "solution_energy_eV": {"PBEsol": 0.32, "RPBE": 0.84}, "barrier_eV": {"PBEsol": 1.48, "RPBE": 1.49}, "top_over_the_element_eV": {"PBEsol": 1.8, "RPBE": 2.33}, "end_over_start_eV": {"PBEsol": -0.69, "RPBE": -0.66}, "log10_of_the_hop's_rate_per_s": {"100 °C": {"r²SCAN": -6.5, "PBEsol": -7.1, "RPBE": -7.2, "spread": 0.7}, "400 °C": {"r²SCAN": 2.4, "PBEsol": 2.1, "RPBE": 2.0, "spread": 0.4}}, "in_r²SCAN": {"start's_distance_from_the_void_Å": 0.6, "at_the_start": {"neighbours": {"C": {"count": 1, "shortest_Å": 2.14, "mean_Å": 2.14}, "N": {"count": 3, "shortest_Å": 2.04, "mean_Å": 2.1}, "Ti": {"count": 7, "shortest_Å": 2.56, "mean_Å": 2.98}}, "charge_e": 0.3, "volume_Å³": 16.8, "moment_μB": 0.0, "atoms_near": "N 1.75 -0.58 0.87; N -0.36 -1.74 -1.16; N -0.19 1.83 1.09; C -0.87 1.17 -1.56; Ti -1.70 -1.84 0.51; Ti 0.77 -0.49 -2.39; Ti 1.48 -2.26 -0.30; Ti 1.80 1.09 1.84; C -1.42 2.33 1.03; N -2.19 -0.02 2.13; C -1.84 2.11 -1.28; C -0.36 1.12 -2.95; Ti 3.22 0.13 -0.69; C -2.35 2.47 -0.02; Ti -0.63 -0.90 3.24; Ti -1.86 -1.51 -2.53; C -3.19 -0.34 1.52; N 2.60 1.01 -2.24; N -3.17 -1.33 -1.03"}, "host_atoms_displaced_over_1_Å_at_the_start": {}, "rise_in_the_cell's_pressure_on_insertion_GPa": 0.35, "estimated_change_at_a_relaxed_volume_eV": {"solution_energy": 0.0, "barrier": 0.0}, "at_the_top": {"neighbours": {"C": {"count": 4, "shortest_Å": 2.06, "mean_Å": 2.2}, "N": {"count": 2, "shortest_Å": 2.27, "mean_Å": 2.41}, "Ti": {"count": 6, "shortest_Å": 2.56, "mean_Å": 3.19}}, "charge_e": 0.47, "volume_Å³": 16.6, "moment_μB": 0.0, "atoms_near": "C 0.02 1.94 0.69; C 0.23 0.86 -1.87; C -1.84 -0.52 0.95; N -1.13 -0.12 1.96; C -0.63 1.92 -1.56; N 0.61 -2.15 -1.24; Ti -0.73 -2.43 0.31; C -0.77 2.58 -0.33; N 1.33 2.14 1.07; N 2.76 -0.95 0.46; N -2.19 -1.86 -1.33; Ti 1.75 -0.88 -2.49; Ti 2.80 0.65 1.52; Ti 0.14 1.75 2.76; C 0.67 0.74 -3.22; Ti 0.14 -1.11 3.20; Ti -0.84 -1.97 -2.74; N 1.58 0.41 3.19"}, "moving_most_across_the_top": "the guest", "at_the_end": {"neighbours": {"C": {"count": 4, "shortest_Å": 1.92, "mean_Å": 2.16}, "N": {"count": 2, "shortest_Å": 2.09, "mean_Å": 2.26}, "Ti": {"count": 7, "shortest_Å": 2.73, "mean_Å": 2.96}}, "charge_e": 0.38, "volume_Å³": 15.5, "moment_μB": 0.0, "cell's_moment_μB": 0.6}, "jump_Å": 2.84, "neighbours_left_behind": 8, "other_atoms_that_moved_over_1_Å": [], "band": [[0.0, 0.0], [0.2, 1.09], [0.2, 0.86], [1.1, 1.42], [2.0, 0.55], [2.7, -0.12], [2.8, -0.76]], "other_bands'_tops_eV": ["1.42", "1.42", "1.42", "1.53"], "moved_with_spin": false, "rise_in_the_cell's_pressure_from_start_to_top_GPa": -0.46}}, {"cell": 1, "solution_energy_eV": {"r²SCAN": 0.29, "PBEsol": -0.13, "RPBE": 0.44}, "barrier_eV": {"r²SCAN": 1.36, "PBEsol": 1.57, "RPBE": 1.31}, "top_over_the_element_eV": {"r²SCAN": 1.65, "PBEsol": 1.43, "RPBE": 1.75}, "end_over_start_eV": {"r²SCAN": 1.06, "PBEsol": 1.24, "RPBE": 1.02}, "log10_of_the_hop's_rate_per_s": {"100 °C": {"r²SCAN": -5.5, "PBEsol": -8.3, "RPBE": -4.8, "spread": 3.5}, "400 °C": {"r²SCAN": 3.0, "PBEsol": 1.4, "RPBE": 3.3, "spread": 1.9}}, "host_settled_by_eV": {"r²SCAN": 0.27}, "in_r²SCAN": {"start's_distance_from_the_void_Å": 0.7, "at_the_start": {"neighbours": {"C": {"count": 1, "shortest_Å": 2.12, "mean_Å": 2.12}, "N": {"count": 3, "shortest_Å": 2.01, "mean_Å": 2.07}, "Ti": {"count": 7, "shortest_Å": 2.57, "mean_Å": 2.84}}, "charge_e": 0.38, "volume_Å³": 15.7, "moment_μB": 0.0}, "host_atoms_displaced_over_1_Å_at_the_start": {"N": 1}, "rise_in_the_cell's_pressure_on_insertion_GPa": 0.7, "estimated_change_at_a_relaxed_volume_eV": {"solution_energy": -0.02, "barrier": -0.01}, "at_the_top": {"neighbours": {"C": {"count": 2, "shortest_Å": 1.94, "mean_Å": 2.04}, "N": {"count": 1, "shortest_Å": 1.95, "mean_Å": 1.95}, "Ti": {"count": 6, "shortest_Å": 2.55, "mean_Å": 2.85}}, "charge_e": 0.02, "volume_Å³": 18.5, "moment_μB": 0.0}, "moving_most_across_the_top": "the guest", "at_the_end": {"neighbours": {"C": {"count": 4, "shortest_Å": 1.96, "mean_Å": 2.2}, "N": {"count": 1, "shortest_Å": 2.01, "mean_Å": 2.01}, "Ti": {"count": 6, "shortest_Å": 2.67, "mean_Å": 2.9}}, "charge_e": 0.15, "volume_Å³": 18.1, "moment_μB": 0.0}, "jump_Å": 2.83, "neighbours_left_behind": 8, "other_atoms_that_moved_over_1_Å": [], "band": [[0.0, 0.0], [0.5, 0.26], [1.1, 0.49], [1.6, 0.47], [2.4, 1.35], [2.7, 1.19], [2.8, 1.06]], "other_bands'_tops_eV": ["1.35", "1.35", "1.35", "1.71 (unfinished)", "2.12 (unfinished)", "2.23 (unfinished)"], "moved_with_spin": false, "rise_in_the_cell's_pressure_from_start_to_top_GPa": 0.28}}, {"cell": 2, "solution_energy_eV": {"r²SCAN": 0.68, "PBEsol": 0.65, "RPBE": 0.86}, "barrier_eV": {"r²SCAN": 1.15, "PBEsol": 0.82, "RPBE": 1.12}, "top_over_the_element_eV": {"r²SCAN": 1.83, "PBEsol": 1.48, "RPBE": 1.98}, "end_over_start_eV": {"r²SCAN": 0.8, "PBEsol": 0.5, "RPBE": 0.66}, "log10_of_the_hop's_rate_per_s": {"100 °C": {"r²SCAN": -2.6, "PBEsol": 1.8, "RPBE": -2.2, "spread": 4.4}, "400 °C": {"r²SCAN": 4.5, "PBEsol": 7.0, "RPBE": 4.8, "spread": 2.5}}, "in_r²SCAN": {"start's_distance_from_the_void_Å": 0.5, "at_the_start": {"neighbours": {"N": {"count": 2, "shortest_Å": 2.03, "mean_Å": 2.12}, "Ti": {"count": 9, "shortest_Å": 2.29, "mean_Å": 2.98}}, "charge_e": -0.28, "volume_Å³": 20.3, "moment_μB": 0.0, "atoms_near": "N -1.71 -0.65 0.88; N 1.46 -0.07 -1.66; Ti 1.01 -1.93 -0.72; Ti -0.57 -1.86 2.07; C -2.84 -0.01 0.42; Ti -0.06 -0.11 -2.88; N -0.33 2.20 1.85; Ti -1.75 0.84 2.23; Ti 1.32 1.25 2.45; N 1.93 2.34 -0.35; Ti 3.00 0.43 -0.38; N -1.06 2.76 -0.83; Ti -2.52 1.40 -1.17; Ti 2.17 -1.41 1.90; N 0.89 -2.88 1.18; N -1.80 0.52 -2.68; N 2.92 0.40 1.61; Ti 0.26 3.35 0.44; C 3.02 -1.65 -0.26; C -0.24 0.09 3.50; C 0.91 -0.71 3.33"}, "host_atoms_displaced_over_1_Å_at_the_start": {}, "rise_in_the_cell's_pressure_on_insertion_GPa": 1.07, "estimated_change_at_a_relaxed_volume_eV": {"solution_energy": -0.03, "barrier": 0.03}, "at_the_top": {"neighbours": {"C": {"count": 1, "shortest_Å": 2.6, "mean_Å": 2.6}, "N": {"count": 4, "shortest_Å": 2.05, "mean_Å": 2.13}, "Ti": {"count": 7, "shortest_Å": 2.52, "mean_Å": 2.87}}, "charge_e": 0.4, "volume_Å³": 17.0, "moment_μB": 0.0, "atoms_near": "N -1.30 1.53 0.43; N 1.65 1.14 0.65; N 1.40 -1.45 -0.66; N -1.59 -0.64 -1.43; Ti -0.01 -1.43 -2.07; C 1.64 1.97 -0.47; Ti -0.66 2.24 -1.40; Ti -2.73 0.05 -0.02; Ti 0.11 2.19 1.70; Ti 2.09 0.13 -1.84; N 0.41 0.39 -2.96; Ti 2.93 -0.93 0.68; N -0.59 0.93 2.98; N -1.91 -1.98 2.06; Ti 0.97 -3.29 0.20"}, "moving_most_across_the_top": "Ti, 2.7 Å from the guest", "at_the_end": {"neighbours": {"C": {"count": 1, "shortest_Å": 2.03, "mean_Å": 2.03}, "N": {"count": 4, "shortest_Å": 2.07, "mean_Å": 2.12}, "Ti": {"count": 7, "shortest_Å": 2.56, "mean_Å": 2.93}}, "charge_e": 0.59, "volume_Å³": 15.8, "moment_μB": 0.0}, "jump_Å": 2.03, "neighbours_left_behind": 6, "other_atoms_that_moved_over_1_Å": ["Ti 1.0"], "band": [[0.0, 0.0], [0.9, 0.33], [1.5, 1.09], [1.7, 1.13], [2.0, 0.86], [2.0, 0.81], [2.0, 0.7]], "other_bands'_tops_eV": ["1.61", "1.61", "1.61", "1.64 (unfinished)", "1.81 (unfinished)"], "moved_with_spin": false, "rise_in_the_cell's_pressure_from_start_to_top_GPa": -0.88}}, {"cell": 2, "solution_energy_eV": {"r²SCAN": 1.04, "PBEsol": 0.8, "RPBE": 1.4}, "barrier_eV": {"r²SCAN": 0.8, "PBEsol": 0.69, "RPBE": 0.69}, "top_over_the_element_eV": {"r²SCAN": 1.84, "PBEsol": 1.49, "RPBE": 2.09}, "end_over_start_eV": {"r²SCAN": -0.52, "PBEsol": -0.59, "RPBE": -0.66}, "log10_of_the_hop's_rate_per_s": {"100 °C": {"r²SCAN": 2.1, "PBEsol": 3.5, "RPBE": 3.6, "spread": 1.5}, "400 °C": {"r²SCAN": 7.1, "PBEsol": 8.0, "RPBE": 8.0, "spread": 0.9}}, "in_r²SCAN": {"start's_distance_from_the_void_Å": 1.4, "at_the_start": {"neighbours": {"N": {"count": 4, "shortest_Å": 2.05, "mean_Å": 2.12}, "Ti": {"count": 5, "shortest_Å": 2.49, "mean_Å": 2.86}}, "charge_e": 0.46, "volume_Å³": 17.6, "moment_μB": 0.0, "atoms_near": "N 1.28 0.91 1.32; N -1.32 0.14 -1.59; N 1.48 0.17 -1.54; N -1.30 -0.83 1.60; Ti 2.38 -0.66 0.36; Ti 1.41 2.04 -0.63; C -2.38 0.80 -0.93; Ti 0.48 -0.22 2.73; Ti -2.46 -1.88 0.22; N 1.70 -1.90 1.91; C -2.20 2.21 -0.90; Ti -0.23 -2.63 2.08; N -3.43 0.04 -0.44; N 0.01 2.47 -2.54; Ti -2.26 0.81 2.65"}, "host_atoms_displaced_over_1_Å_at_the_start": {}, "rise_in_the_cell's_pressure_on_insertion_GPa": -0.4, "estimated_change_at_a_relaxed_volume_eV": {"solution_energy": 0.0, "barrier": 0.0}, "at_the_top": {"neighbours": {"C": {"count": 2, "shortest_Å": 2.1, "mean_Å": 2.17}, "N": {"count": 3, "shortest_Å": 2.06, "mean_Å": 2.17}, "Ti": {"count": 6, "shortest_Å": 2.58, "mean_Å": 3.06}}, "charge_e": 0.42, "volume_Å³": 17.7, "moment_μB": 0.0, "atoms_near": "N 1.84 0.24 0.89; N -0.62 -0.63 -1.90; C -1.71 -0.03 -1.21; C -1.37 1.41 -1.05; N -0.77 -1.70 1.46; Ti 2.09 1.23 -0.89; Ti 1.13 -0.90 2.31; Ti -1.57 0.07 2.43; N -2.80 -0.78 -0.78; N -1.35 1.92 1.98; Ti -1.77 -2.69 -0.05; N 2.58 -0.49 -1.98; N 1.28 3.03 -0.35; C -1.99 2.65 -0.75; N 0.77 1.73 -2.85; Ti -1.01 0.73 -3.21; Ti 3.25 -1.25 0.10; Ti -0.16 3.08 -1.72; N 0.01 0.06 3.57"}, "moving_most_across_the_top": "the guest", "at_the_end": {"neighbours": {"C": {"count": 3, "shortest_Å": 2.08, "mean_Å": 2.21}, "N": {"count": 2, "shortest_Å": 2.01, "mean_Å": 2.02}, "Ti": {"count": 7, "shortest_Å": 2.63, "mean_Å": 3.02}}, "charge_e": 0.41, "volume_Å³": 16.9, "moment_μB": 0.0}, "jump_Å": 3.65, "neighbours_left_behind": 8, "other_atoms_that_moved_over_1_Å": [], "band": [[0.0, 0.0], [0.6, 0.57], [0.0, 0.0], [0.3, 0.65], [1.0, 0.81], [1.6, 0.65], [2.1, 0.77], [2.9, -0.13], [2.8, -0.08], [3.4, -0.36], [3.6, -0.58]], "other_bands'_tops_eV": ["0.86", "0.86", "0.86", "1.43 (unfinished)", "1.92 (unfinished)"], "moved_with_spin": false, "rise_in_the_cell's_pressure_from_start_to_top_GPa": 0.22}}, {"cell": 3, "solution_energy_eV": {"r²SCAN": 0.61, "PBEsol": 0.35, "RPBE": 0.68}, "barrier_eV": {"r²SCAN": 1.54, "PBEsol": 1.5, "RPBE": 1.46}, "top_over_the_element_eV": {"r²SCAN": 2.15, "PBEsol": 1.85, "RPBE": 2.14}, "end_over_start_eV": {"r²SCAN": 0.16, "PBEsol": 0.25, "RPBE": 0.31}, "log10_of_the_hop's_rate_per_s": {"100 °C": {"r²SCAN": -7.9, "PBEsol": -7.3, "RPBE": -6.9, "spread": 1.0}, "400 °C": {"r²SCAN": 1.6, "PBEsol": 1.9, "RPBE": 2.2, "spread": 0.6}}, "in_r²SCAN": {"start's_distance_from_the_void_Å": 0.1, "at_the_start": {"neighbours": {"C": {"count": 1, "shortest_Å": 2.17, "mean_Å": 2.17}, "N": {"count": 3, "shortest_Å": 2.09, "mean_Å": 2.1}, "Ti": {"count": 8, "shortest_Å": 2.63, "mean_Å": 2.92}}, "charge_e": 0.02, "volume_Å³": 18.2, "moment_μB": 0.0}, "host_atoms_displaced_over_1_Å_at_the_start": {}, "rise_in_the_cell's_pressure_on_insertion_GPa": 0.75, "estimated_change_at_a_relaxed_volume_eV": {"solution_energy": -0.01, "barrier": 0.0}, "at_the_top": {"neighbours": {"C": {"count": 1, "shortest_Å": 2.22, "mean_Å": 2.22}, "N": {"count": 3, "shortest_Å": 2.06, "mean_Å": 2.16}, "Ti": {"count": 7, "shortest_Å": 2.57, "mean_Å": 2.9}}, "charge_e": 0.08, "volume_Å³": 18.7, "moment_μB": 0.0, "atoms_near": "N 1.47 -0.66 -1.28; N -0.45 1.83 -0.86; C 2.17 -0.43 -0.17; N -0.83 -2.16 -0.43; Ti 0.22 0.52 -2.51; Ti 1.55 2.04 -0.33; Ti -2.21 1.70 0.15; N -0.93 1.88 2.00; Ti -2.52 -1.42 0.11; Ti -1.47 0.07 2.66; Ti 0.81 -2.58 -1.54; N -2.88 0.17 1.23; Ti 2.86 0.21 1.60; N -1.29 -2.00 2.26; N -0.91 -0.78 -3.35"}, "moving_most_across_the_top": "the guest", "at_the_end": {"neighbours": {"C": {"count": 1, "shortest_Å": 2.16, "mean_Å": 2.16}, "N": {"count": 3, "shortest_Å": 2.1, "mean_Å": 2.14}, "Ti": {"count": 6, "shortest_Å": 2.3, "mean_Å": 2.79}}, "charge_e": 0.03, "volume_Å³": 18.7, "moment_μB": 0.0, "cell's_moment_μB": 0.5}, "jump_Å": 1.83, "neighbours_left_behind": 7, "other_atoms_that_moved_over_1_Å": [], "band": [[0.0, 0.0], [0.1, 0.09], [0.5, 0.76], [0.9, 1.22], [1.2, 1.32], [1.3, 1.49], [1.5, 1.09], [1.7, 0.64], [1.8, 0.43], [1.8, 0.22], [1.8, 0.16]], "other_bands'_tops_eV": ["1.84", "2.12 (unfinished)", "2.25 (unfinished)", "2.39 (unfinished)", "2.63 (unfinished)", "3.01 (unfinished)", "2.58 (unfinished)"], "moved_with_spin": false, "rise_in_the_cell's_pressure_from_start_to_top_GPa": -0.08}}, {"cell": 3, "solution_energy_eV": {"r²SCAN": 1.14, "PBEsol": 0.84, "RPBE": 1.18}, "barrier_eV": {"r²SCAN": 1.42, "PBEsol": 1.28, "RPBE": 1.39}, "top_over_the_element_eV": {"r²SCAN": 2.56, "PBEsol": 2.12, "RPBE": 2.56}, "end_over_start_eV": {"r²SCAN": 1.21, "PBEsol": 1.07, "RPBE": 1.22}, "log10_of_the_hop's_rate_per_s": {"100 °C": {"r²SCAN": -6.3, "PBEsol": -4.4, "RPBE": -5.8, "spread": 1.9}, "400 °C": {"r²SCAN": 2.5, "PBEsol": 3.6, "RPBE": 2.8, "spread": 1.1}}, "in_r²SCAN": {"start's_distance_from_the_void_Å": 0.5, "at_the_start": {"neighbours": {"C": {"count": 1, "shortest_Å": 2.59, "mean_Å": 2.59}, "N": {"count": 4, "shortest_Å": 2.07, "mean_Å": 2.13}, "Ti": {"count": 8, "shortest_Å": 2.61, "mean_Å": 2.9}}, "charge_e": 0.2, "volume_Å³": 16.3, "moment_μB": 0.0}, "host_atoms_displaced_over_1_Å_at_the_start": {}, "rise_in_the_cell's_pressure_on_insertion_GPa": 1.14, "estimated_change_at_a_relaxed_volume_eV": {"solution_energy": -0.03, "barrier": 0.01}, "at_the_top": {"neighbours": {"N": {"count": 5, "shortest_Å": 2.0, "mean_Å": 2.21}, "Ti": {"count": 7, "shortest_Å": 2.51, "mean_Å": 2.79}}, "charge_e": 0.34, "volume_Å³": 16.0, "moment_μB": 0.0, "atoms_near": "N 0.57 -1.90 0.31; N -2.08 -0.15 0.23; N 1.95 0.36 0.86; N -0.16 1.50 -1.58; Ti 1.74 1.63 -0.77; N -0.99 -1.12 -2.14; Ti -1.97 0.65 -1.61; Ti -1.56 -1.91 1.01; Ti 1.08 -1.08 2.19; Ti 2.44 -1.11 -0.48; C 1.10 -2.67 -0.72; Ti 0.54 -0.15 -2.98; C -2.70 0.11 1.40; N 2.37 -0.07 -2.12; N 1.05 3.11 0.38; Ti 1.64 1.94 2.15; N -2.44 1.26 2.09; N 0.73 0.38 3.50"}, "moving_most_across_the_top": "the guest", "at_the_end": {"neighbours": {"N": {"count": 5, "shortest_Å": 2.01, "mean_Å": 2.15}, "Ti": {"count": 7, "shortest_Å": 2.48, "mean_Å": 2.77}}, "charge_e": 0.42, "volume_Å³": 15.0, "moment_μB": 0.0}, "jump_Å": 1.86, "neighbours_left_behind": 8, "other_atoms_that_moved_over_1_Å": [], "band": [[0.0, 0.0], [0.1, 0.15], [0.2, 0.03], [0.5, 0.54], [1.0, 0.83], [1.3, 1.11], [1.7, 1.38], [1.9, 1.15]], "other_bands'_tops_eV": ["1.43", "1.87", "1.97", "2.02 (unfinished)", "2.44 (unfinished)", "3.28 (unfinished)"], "proposed_paths_that_gave_no_band": 1, "moved_with_spin": false, "rise_in_the_cell's_pressure_from_start_to_top_GPa": -0.09}}], "run_times": ["a search for paths on the learned potential PET-MAD-S 1.6 (121 atoms): 4,713 s on 16 vCPUs (AMD EPYC).", "r²SCAN relaxations and elastic bands in our DFT code, for a guest in a void, 15 runs (121 atoms): 49 to 127 s each on one H200.", "searches for saddles and their ends with the learned potential PET-MAD, and not DFT, 7 runs (121 atoms): 3,188 to 6,254 s each on 16 vCPUs (AMD EPYC, Intel Xeon).", "searches for lower electronic states, and single points in r²SCAN, PBEsol and RPBE, in our DFT code, 8 runs (120 to 121 atoms): 25 to 97 s each on one H200.", "a search for paths on the learned potential PET-MAD-S 1.6, 2 runs (121 atoms): 1,773 to 1,827 s each on 4 vCPUs (AMD EPYC, Intel Xeon).", "r²SCAN relaxations and elastic bands in our DFT code, for a guest in a void, 4 runs (121 atoms): 37 to 57 s each on one H100.", "searches for lower electronic states, and single points in r²SCAN, PBEsol and RPBE, in our DFT code, 2 runs (121 atoms): 101 to 106 s each on one H100.", "r²SCAN relaxation of an element's crystal in our DFT code (2 atoms): 12 s on 8 vCPUs (AMD EPYC).", "PBEsol relaxation of an element's crystal in our DFT code (2 atoms): 9 s on 8 vCPUs (AMD EPYC).", "RPBE relaxation of an element's crystal in our DFT code (2 atoms): 8 s on 8 vCPUs (AMD EPYC)."]}